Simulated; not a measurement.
{"property": "XPS core-level shifts at a defect", "host": "wurtzite AlN", "formula": "AlN", "space_group": "P6_3mc", "defect": "S on a site of N next to Sc on a site of Al", "symbol": "S_N–Sc_Al(+1)", "charge": 1, "series": ["Core-level shifts of S in wurtzite AlN", "Core-level shifts of Sc in wurtzite AlN", "Core-level shifts of the host's atoms around a guest on a site of N next to Sc on a site of Al in wurtzite AlN"], "method": "Every value is calculated by DFT, and not measured, in the plane-wave PAW program VASP 6.6.1. The cell has 160 sites, on a lattice from r²SCAN in our DFT code, with one mean-value k-point, a cutoff of 410 eV and the PAW files Al_GW, N, S_GW and Sc_sv. The start is the lowest state of this charge in an earlier search of many sites, shapes and spins, in r²SCAN and HSE06. Its relaxation is in the meta-GGA r²SCAN, as a closed shell. That state's bonds, charges and core levels are used to choose at most three atoms, within 5.5 Å of the defect. On that structure, r²SCAN, the screened hybrid HSE06 and the GGA PBEsol give each one's binding energy as the difference of two total energies (ΔSCF), without and with a whole core hole. Its electron leaves the cell, the valence electrons relax, and the atoms and the other core electrons are held. The hole has no spin, and there is no spin–orbit coupling. Such an energy holds a constant of the PAW file, so only its shift is given, from a reference in the same supercell. Our own code aligns each cell with the perfect one by its far atoms' core levels, and takes out the potential of a charged defect's images, as Kumagai and Oba's point charges (Phys. Rev. B 89, 195205) in the crystal's calculated static permittivity. Bader charges are from critic2, with the smooth valence density summed in the whole density's basins, so they can differ from all-electron ones. The warm-ups start from neutral atoms' density, which in a charged cell draws a harmless warning from VASP's mixer (BRMIX).", "definitions": "A positive shift is to a higher binding energy. It's that between two peaks of one sample, with one Fermi level, in the limit of few defects. A defect that moves the Fermi level also moves all the peaks together, which isn't counted. A charged defect's own potential is counted, with no screening by free carriers or by a nearby defect of the other sign. The initial-state part is from the Kohn–Sham core level in the ground state, and the screening part is the rest, which is negative where the electrons screen the hole better than at the reference. The final state is the one that an SCF with a closed shell reached, and there are no satellites, widths or intensities. Few atoms lie beside a dilute defect, so a shift doesn't show that its peak could be seen. A small v is a vacancy.", "lab_check": "This method missed its lab check, whose mark was a mean miss of 25%. On 36 shifts of a host's atom with one or two known bonds changed, r²SCAN's mean miss was 0.63 eV, or 56% of the measured shifts' mean size (59% in HSE06 and 52% in PBEsol). Of the 34 that were measured at 0.3 eV or more, it gave 33 the right sign and 1 almost no shift, but it gave the smaller shift of Si–H in silicon the wrong sign. All are lines of O, C, Si, Ge or As, so no metal's line was checked, and none was measured at a lone defect in a bulk crystal. They are of the same bond at a surface, at an interface or in a film, where its strain, screening and charge differ. Our shift was too large in 13 of the 14 where our defect was charged (mostly O–H), and too small in 15 of the 22 where it was neutral. On 6 shifts between two forms of a guest, mostly in heavily doped or implanted samples, r²SCAN's mean miss was 2.55 eV (89%), with every sign right. Most of that miss is from two shifts in SiO₂ between forms of opposite charge, which it made about 2.5 times too large.", "known_error": "In our tests in r²SCAN, a cell about twice as large moved 35 shifts at 16 charged defects by a mean 0.02 eV (1.5% of their mean size) and at most 0.08, and 12 shifts at 6 neutral ones by a mean 0.04 eV (6%) and at most 0.15, at a deep defect in silicon. A cutoff of 600 eV with harder PAW files for the light elements moved 20 shifts by a mean 0.01 eV (0.7%). Like atoms' core levels in the perfect cells differ by up to 0.04 eV, and mostly by under 0.01, so a shift of under 0.1 eV means little. Searching 61 defects again, with three times the random moves, found a lower state at 7 of their 183 stable charges (4%).", "notes": ["In our tests on a few gas molecules, the frozen core of this PAW file for S made S 2p shifts about 6% larger than all-electron ΔSCF's in PySCF.", "In our tests on a few gas molecules, the frozen core of this PAW file for Al put two Al 2p shifts a mean 0.15 eV (12%) off all-electron ΔSCF's in PySCF."], "lines": [{"line": "S 2p", "atom": "S1", "which": "the defect's own S", "neighbours_in_r²SCAN": "3 Al at 2.20 Å and 1 Sc at 2.42 Å", "Bader_charge_in_r²SCAN_e": -1.59, "against": "the line of S_N(+1) in the same crystal", "shift_eV": {"r²SCAN": -0.14, "HSE06": -0.12, "PBEsol": -0.12}, "agreement_between_methods": "The three methods agree on the sign. They span 0.02 eV, or 16% of their mean size.", "parts_in_r²SCAN_eV": {"initial_state": -0.1, "screening": -0.04}, "alignment_and_images_included_in_r²SCAN_eV": 0.0, "reference_sites_in_r²SCAN": [{"neighbours": "4 Al at 2.21 to 2.26 Å", "Bader_charge_e": -1.68}]}, {"line": "Sc 2p", "atom": "Sc2", "which": "the defect's own Sc", "neighbours_in_r²SCAN": "4 N at 2.02 to 2.38 Å and 1 S at 2.42 Å", "Bader_charge_in_r²SCAN_e": 1.81, "against": "the line of Sc_Al(0) in the same crystal", "shift_eV": {"r²SCAN": 0.35, "HSE06": 0.36, "PBEsol": 0.32}, "agreement_between_methods": "The three methods agree on the sign. They span 0.04 eV, or 12% of their mean size.", "parts_in_r²SCAN_eV": {"initial_state": 0.44, "screening": -0.09}, "alignment_and_images_included_in_r²SCAN_eV": 0.47, "reference_sites_in_r²SCAN": [{"neighbours": "4 N at 2.04 to 2.08 Å", "Bader_charge_e": 1.85}]}, {"line": "Al 2p", "atom": "Al8", "which": "the Al whose bonds the defect changes most, or one of several such, which is on or near a site of its own, 2.2 Å from the nearest part of the defect", "neighbours_in_r²SCAN": "3 N at 1.85 to 1.86 Å and 1 S at 2.20 Å", "Bader_charge_in_r²SCAN_e": 2.38, "against": "the line of Al in the perfect crystal", "shift_eV": {"r²SCAN": 0.63, "HSE06": 0.65, "PBEsol": 0.6}, "agreement_between_methods": "The three methods agree on the sign. They span 0.05 eV, or 8% of their mean size.", "parts_in_r²SCAN_eV": {"initial_state": 0.72, "screening": -0.09}, "alignment_and_images_included_in_r²SCAN_eV": 0.47, "reference_sites_in_r²SCAN": [{"neighbours": "4 N at 1.89 to 1.90 Å", "Bader_charge_e": 2.4}]}], "structure_in_r²SCAN": {"shape": "One S lies on a 4-fold site of N, with 3 Al at 2.20 Å and 1 Sc at 2.42 Å. One Sc lies 0.56 Å from a 4-fold site of Al, with 4 N at 2.02 to 2.38 Å and 1 S at 2.42 Å. Those two atoms are 2.42 Å apart.", "largest_force_eV_per_Å": 0.03, "triplet_above_the_closed_shell_at_this_structure_and_k_point_eV": 4.69, "nearest_and_most_shifted_atoms": {"columns": "atom, x, y and z (Å from the defect's middle), Bader charge (e), and initial-state shift (eV; Al 2p, N 1s, S 2p and Sc 2p) from its own site in the perfect crystal, or for one of the defect's own atoms from its reference", "rows": ["S1 0.000 0.000 1.208 -1.59 -0.10", "Sc2 0.001 0.000 -1.208 +1.81 +0.44", "N3 -1.743 1.015 -1.336 -2.23 +0.09", "N4 1.746 1.015 -1.335 -2.23 +0.09", "N5 0.001 -2.021 -1.336 -2.24 +0.09", "Al6 1.796 1.044 1.937 +2.38 +0.71", "Al7 -1.796 1.047 1.939 +2.38 +0.71", "Al8 0.001 -2.081 1.938 +2.38 +0.72", "N9 0.001 0.003 -3.591 -2.37 +1.21", "Al10 0.002 -1.917 -3.215 +2.39 +0.46", "Al11 1.659 0.963 -3.214 +2.39 +0.46", "Al12 -1.658 0.963 -3.215 +2.39 +0.46", "Al13 -0.001 0.002 4.322 +2.40 +0.66", "N14 1.579 0.917 3.779 -2.39 +0.53", "N15 0.000 -1.826 3.780 -2.39 +0.54", "N16 -1.580 0.920 3.781 -2.39 +0.53", "Al17 0.002 0.005 -5.579 +2.40 +0.74"]}, "references": {"S_N(+1)": "One S lies on a 4-fold site of N, with 4 Al at 2.21 to 2.26 Å.", "Sc_Al(0)": "One Sc lies on a 4-fold site of Al, with 4 N at 2.04 to 2.08 Å."}, "primitive_cell_Å": ["3.1071 0.0000 0.0000", "-1.5536 2.6908 0.0000", "0.0000 0.0000 4.9789"], "supercell_matrix": [[-4, 0, 0], [1, -2, 2], [2, 5, 0]], "nearest_image_Å": 12.4}, "run_times": ["r²SCAN relaxation in VASP, with core levels and a triplet's single point, 3 runs (160 atoms): 326 to 467 s each on 16 vCPUs (AMD EPYC, Intel Xeon).", "r²SCAN relaxation of the perfect cell in VASP, with core levels (160 atoms): 205 s on 16 vCPUs (AMD EPYC).", "r²SCAN single point in VASP, and its Bader charges in critic2, 4 runs (160 atoms): 128 to 268 s each on 16 vCPUs (AMD EPYC, Intel Xeon).", "r²SCAN single points without a core hole and with each, in VASP, from a semilocal warm-up, 5 runs (160 atoms): 252 to 920 s each on 16 vCPUs (AMD EPYC).", "HSE06 single point without a core hole, in VASP, from a semilocal warm-up, 4 runs (160 atoms): 453 to 629 s each on 16 vCPUs (AMD EPYC, Intel Xeon).", "HSE06 single point with a core hole, in VASP, from a semilocal warm-up, 7 runs (160 atoms): 383 to 920 s each on 16 vCPUs (AMD EPYC, Intel Xeon).", "PBEsol single points without a core hole and with each, in VASP, from a semilocal warm-up, 5 runs (160 atoms): 89 to 371 s each on 16 vCPUs (AMD EPYC, Intel Xeon).", "PBEsol single point without a core hole, in VASP, from a semilocal warm-up (160 atoms): 59 s on 16 vCPUs (Intel Xeon)."]}